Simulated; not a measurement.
{"material": "amorphous Sb₅₀Se₅₀", "family": "selector and phase-change alloys", "design": {"base": "Se", "second": "Sb", "second_percent": 50, "third": null, "third_percent": 0, "fourth": null, "fourth_percent": 0}, "nominal_atomic_percent": {"Sb": 50.0, "Se": 50.0}, "method": "One cell of this glass, which learned potentials quenched from the melt and DFT then relaxed. One cell's values scatter about the glass's. The melts were cooled under a load, which was chosen to bring six trial glasses near their measured densities. So fast a quench leaves more disorder than a real glass has, and the composition may really crystallise or unmix. VASP then calculated the cells in r²SCAN+rVV10 at one k-point, without spin. A cell counts as relaxed if no force is over 0.15 eV/Å. A learned potential proposes how the ions follow a strain or a field, and directions in which it slides are pinned. That can leave one cell's modulus a fifth too high. The moduli are Voigt's averages, an upper bound. Neighbours are counted within 0.4 Å of the sum of their covalent radii but not across four-membered rings, and their means are over the atoms. The mean bond length averages each kind of bond's median. The formation energy is from the elements' crystals and molecules, whose runs had their own cutoff and k-meshes, with no correction. The electrons' responses are plain r²SCAN's. The spectrum is of independent electrons on a finer mesh, with the empty bands raised by HSE06's shift. Tauc's line is fitted where α is 100,000 to 400,000 per cm. The index is at 1550 nm, from that spectrum alone. The index leaves out the defects' absorption, below the Tauc gap or under 0.25 eV in r²SCAN. A nearly gapless cell's index can be a fifth from the others'.", "check_against_measurements": {"summary": "Against measurements on chalcogenide films and glasses, this method's mean error, and its root-mean-square error in a change, were: density 3% low and 4% (32 cases, and 1 with no value); Young's modulus 14% low and 20% (32 cases); index 7% high and 11% (18 cases); dielectric constant κ 4% high and 24% (8 cases, and 2 with no value); Tauc gap 22% low and 29% (27 cases). Over amorphous materials of all sorts, they were 1% high and 2% for 50 bond lengths, and 1% high and 13% for 53 coordination numbers. Between like materials the Tauc gap did no better than predicting no change. There were too few cases to judge dielectric constant κ. No formation energy or thermal conductivity was compared.", "properties": {"density": {"bar": "met", "least_change_taken_as_resolved": "10%"}, "Young's modulus": {"bar": "missed, with an error in a change of 20%, against a bar of 13% and 44% for predicting no change", "least_change_taken_as_resolved": "22%"}, "refractive index": {"bar": "missed, with an error in a change of 11%, against a bar of 3.5% and 22% for predicting no change", "least_change_taken_as_resolved": "13%"}, "mean bond length": {"bar": "missed, with an error in a change of 2.7% among films, against a bar of 2% and 22% for predicting no change", "least_change_taken_as_resolved": "4%"}, "mean coordination number": {"bar": "missed, with an error in a change of 13% (15% among films), against a bar of 10% and 69% for predicting no change", "least_change_taken_as_resolved": "17%"}}, "failed": {"Tauc gap, between like materials": "an error in a change of 29%, against a bar of 9% and 24% for predicting no change"}}, "atoms_in_the_cell": {"Sb": 50, "Se": 50}, "density_g_per_cm3": 5.54, "youngs_modulus_gpa": 24.354, "mean_coordination": 2.68, "mean_bond_length_angstrom": 2.714, "formation_energy_ev_per_atom": -0.127, "bulk_modulus_gpa": 18.608, "shear_modulus_gpa": 9.499, "failures": [], "structure_from_the_learned_potential": {"cubic_cell_side_angstrom": 14.232, "positions_angstrom": {"Sb": [[1.27, 10.172, 0.136], [13.021, 3.197, 1.159], [9.114, 4.701, 0.768], [8.051, 13.617, 4.004], [0.358, 13.014, 5.732], [11.791, 5.834, 0.884], [13.282, 10.565, 1.874], [9.14, 5.132, 5.167], [13.453, 1.487, 12.369], [13.37, 5.333, 6.092], [4.242, 3.92, 3.484], [2.748, 2.815, 10.677], [4.142, 7.812, 4.956], [4.265, 13.64, 5.465], [11.01, 3.906, 6.978], [3.762, 9.713, 1.513], [0.373, 3.14, 4.616], [1.005, 9.116, 7.166], [7.149, 12.552, 9.554], [11.502, 6.176, 3.924], [9.297, 2.244, 2.228], [12.515, 14.164, 9.154], [3.281, 10.531, 4.24], [11.065, 0.855, 5.883], [9.485, 13.717, 12.85], [6.659, 9.322, 11.816], [10.402, 6.004, 8.901], [9.699, 3.302, 11.756], [0.861, 11.228, 11.72], [2.682, 2.458, 0.26], [3.065, 9.884, 10.41], [13.464, 5.143, 10.316], [9.042, 9.833, 3.012], [6.628, 3.176, 13.312], [2.729, 0.473, 7.606], [11.65, 10.211, 8.866], [6.352, 12.593, 0.092], [2.978, 6.078, 8.653], [0.592, 7.26, 2.473], [5.847, 2.702, 6.749], [8.056, 4.557, 9.689], [9.025, 7.513, 6.818], [6.128, 7.061, 0.578], [2.706, 13.337, 12.389], [13.001, 13.389, 2.377], [6.638, 7.15, 8.451], [11.358, 10.915, 14.005], [2.57, 6.301, 12.513], [10.205, 7.985, 11.772], [6.508, 10.591, 6.08]], "Se": [[11.506, 5.77, 12.313], [4.509, 1.405, 9.257], [5.272, 5.345, 7.094], [13.712, 11.804, 8.669], [12.022, 13.464, 11.861], [1.236, 7.462, 10.551], [0.952, 4.635, 2.37], [3.156, 7.164, 2.075], [12.127, 12.656, 4.785], [11.227, 8.813, 4.112], [4.336, 5.167, 10.799], [9.039, 11.451, 5.146], [10.315, 8.576, 0.116], [10.859, 1.628, 0.195], [12.389, 9.305, 11.195], [13.523, 1.249, 6.731], [6.294, 12.173, 2.736], [4.738, 8.832, 7.384], [4.957, 4.697, 0.394], [12.798, 8.302, 7.446], [0.699, 10.267, 4.794], [6.583, 3.027, 4.231], [1.04, 0.258, 14.176], [1.741, 6.965, 5.889], [1.311, 4.007, 8.6], [4.107, 8.746, 12.539], [0.563, 4.277, 12.424], [8.16, 2.608, 7.964], [1.181, 13.834, 3.442], [10.245, 13.656, 7.904], [7.393, 6.752, 12.575], [2.9, 3.451, 5.688], [7.117, 1.416, 0.886], [11.913, 2.909, 3.491], [8.435, 1.049, 11.113], [0.242, 7.771, 14.105], [8.985, 11.622, 11.163], [4.523, 1.581, 12.748], [6.752, 14.059, 6.315], [7.124, 10.083, 0.015], [10.168, 12.157, 1.783], [3.781, 12.579, 0.531], [11.901, 2.788, 10.248], [0.859, 0.692, 10.482], [7.046, 8.525, 4.587], [7.829, 10.337, 8.348], [7.928, 6.391, 2.334], [3.71, 1.606, 2.414], [3.566, 12.212, 7.564], [5.166, 11.779, 11.176]]}}, "structure_relaxed_by_dft": {"cubic_cell_side_angstrom": 14.436, "positions_angstrom": {"Sb": [[1.685, 10.182, 0.208], [13.11, 3.16, 1.101], [9.233, 5.006, 0.616], [8.083, 13.712, 3.93], [0.302, 13.254, 5.766], [11.976, 5.931, 0.991], [13.781, 10.55, 1.91], [9.067, 5.257, 5.193], [13.709, 1.463, 12.543], [13.294, 5.448, 6.167], [4.473, 3.918, 3.592], [2.617, 2.883, 10.8], [4.304, 7.767, 5.484], [4.301, 13.878, 5.555], [10.913, 3.775, 6.865], [4.094, 9.5, 2.012], [0.295, 3.384, 4.632], [0.961, 9.388, 7.346], [7.494, 12.756, 9.726], [11.515, 6.26, 3.983], [9.279, 2.538, 2.137], [12.482, 14.434, 9.077], [3.694, 10.491, 4.66], [11.09, 1.019, 5.719], [9.803, 13.857, 13.029], [6.729, 9.593, 11.911], [10.526, 6.177, 9.061], [9.956, 3.346, 11.969], [0.738, 11.279, 12.007], [2.774, 2.453, 0.304], [2.843, 9.939, 10.647], [13.369, 5.267, 10.514], [9.366, 9.675, 2.619], [6.433, 3.318, 13.432], [2.745, 0.573, 7.745], [11.761, 10.561, 8.735], [6.256, 12.762, 0.009], [3.031, 6.102, 8.76], [0.599, 7.274, 2.55], [5.942, 2.749, 7.007], [8.232, 4.601, 9.978], [9.091, 7.636, 6.901], [6.109, 7.305, 0.403], [2.64, 13.416, 12.452], [13.258, 13.35, 2.424], [6.843, 7.208, 8.721], [11.75, 10.785, 14.294], [2.626, 6.349, 12.626], [10.274, 8.015, 11.34], [6.809, 10.827, 6.221]], "Se": [[11.726, 6.119, 12.489], [4.482, 1.478, 9.425], [5.489, 5.359, 7.358], [13.806, 12.157, 8.659], [12.316, 13.646, 12.208], [1.372, 7.665, 10.581], [0.937, 4.617, 2.342], [3.183, 7.117, 2.563], [12.429, 12.606, 4.819], [11.323, 8.87, 4.187], [4.348, 5.126, 10.982], [9.104, 11.595, 5.027], [10.46, 8.595, 0.344], [10.974, 1.619, 0.359], [12.52, 9.355, 10.933], [13.494, 1.242, 6.795], [6.153, 12.503, 2.71], [4.846, 8.79, 7.904], [4.78, 4.91, 0.27], [12.907, 8.762, 7.212], [1.082, 10.433, 4.894], [6.717, 2.875, 4.465], [1.123, 0.271, 14.279], [1.689, 7.114, 6.336], [1.364, 4.014, 8.729], [4.264, 8.865, 12.681], [0.553, 4.491, 12.596], [8.313, 2.693, 8.19], [1.099, 14.181, 3.469], [10.261, 13.971, 7.806], [7.508, 6.918, 12.703], [3.049, 3.702, 5.726], [7.11, 1.722, 0.953], [12.2, 2.99, 3.57], [8.85, 1.068, 11.27], [0.408, 7.803, 14.427], [9.358, 11.833, 11.296], [4.551, 1.502, 12.985], [6.824, 14.183, 6.274], [7.255, 10.317, 14.362], [10.418, 12.022, 1.832], [3.696, 12.558, 0.379], [12.085, 2.943, 10.405], [0.764, 0.732, 10.516], [6.99, 8.63, 4.892], [8.071, 10.463, 8.531], [7.888, 6.53, 2.234], [3.805, 1.612, 2.478], [3.611, 12.538, 7.675], [5.507, 12.082, 11.354]]}}, "run_times": ["melt and quench on a learned NEP in LAMMPS, and an anneal on PET-MAD-S 1.6, 6 runs (100 atoms): 675 to 1,226 s each on 4 vCPUs (AMD EPYC, Intel Xeon).", "r²SCAN+rVV10 relaxation in VASP, 5 runs (100 atoms): 433 to 1,209 s each on 16 vCPUs (AMD EPYC, Intel Xeon).", "r²SCAN response to a field in VASP, 2 runs (100 atoms): 1,464 to 2,997 s each on 16 vCPUs (AMD EPYC, Intel Xeon).", "r²SCAN+rVV10 force constants in VASP, 2 runs (100 atoms): 423 to 739 s each on 16 vCPUs (AMD EPYC, Intel Xeon).", "r²SCAN+rVV10 elastic constants in VASP, 5 runs (100 atoms): 713 to 1,429 s each on 16 vCPUs (AMD EPYC, Intel Xeon).", "HSE06 levels in VASP, 3 runs (100 atoms): 148 to 236 s each on 16 vCPUs (AMD EPYC, Intel Xeon).", "r²SCAN optical spectrum in VASP, 3 runs (100 atoms): 549 to 749 s each on 16 vCPUs (AMD EPYC, Intel Xeon).", "r²SCAN response to a field in VASP, with no result: 5,948 s on 16 vCPUs (AMD EPYC)."]}